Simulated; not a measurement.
{"formula": "BeAlSiO4(OH)", "space_group": "P2_1/c", "property": "the elastic constants, and the bulk, shear and Young's moduli", "method": {"name": "small strains, starting from the crystal as relaxed in SCAN", "program": "VASP 6.6.1", "run_in": "SCAN", "as_run": ["VASP strained the relaxed crystal, in SCAN."], "in_general": "The cell is strained slightly along each independent direction, its atoms are relaxed, and the elastic constants are read from the stresses, in the ground state's own method and magnetic order. The moduli are Hill's means for a dense polycrystal at 0 K. They say how a perfect crystal gives at first, and nothing of when it yields or breaks. Our DFT code, VASP or ABINIT gives the forces and stresses, and our own scripts fit the constants to them. Outside our DFT code they also relax the atoms, and they correct VASP's stress for its cutoff."}, "notes": ["VASP strained the relaxed crystal, in SCAN."], "values": {"bulk_modulus_in_GPa": 160, "shear_modulus_in_GPa": 102, "Young's_modulus_in_GPa": 251}, "structure": {"cell": {"a": 4.622, "b": 14.293, "c": 4.77, "beta": 100.26}, "sites": [["Be", "4e", 0.0445, 0.1989, 0.3259], ["Al", "4e", 0.4568, 0.5551, 0.2487], ["H", "4e", 0.5142, 0.2049, 0.478], ["Si", "4e", 0.0355, 0.6002, 0.6776], ["O", "4e", 0.0257, 0.7001, 0.8442], ["O", "4e", 0.15, 0.6228, 0.379], ["O", "4e", 0.2626, 0.5321, 0.8816], ["O", "4e", 0.2904, 0.0533, 0.8986], ["O", "4e", 0.381, 0.1685, 0.3412]], "relaxed_in": "SCAN", "starting_structure": "a measured one from the Crystallography Open Database"}, "notes_on_the_results": {"notes": ["Elastic constants in GPa (atoms relaxed under strains of about 1%, x along a and y in the plane of a and b): C₁₁ = 300, C₁₂ = 89.7, C₁₃ = 108, C₂₂ = 267, C₂₃ = 78.9, C₃₃ = 329, C₄₄ = 110, C₅₅ = 117, C₆₆ = 82.6, C₁₅ = 18.0, C₂₅ = 16.3, C₃₅ = −9.5, C₄₆ = 10.6.", "A polycrystal, by Hill's mean: bulk modulus 160 GPa, shear modulus 102 GPa, Young's modulus 251 GPa, Poisson's ratio 0.24."]}, "run_times": {"this_calculation": ["The learned potential PET-OMat, finite-difference Hessian to precondition DFT's relaxation, 9 runs (36 atoms): 12 to 18 s each on 4 vCPUs (Intel Xeon), summing to 2.4 min.", "VASP, SCAN relaxation in a fixed cell for the elastic constants, 5 runs (36 atoms, 72 k-points): from 11 min (4 steps) to 23 min (6 steps) on 16 vCPUs, summing to 78 min.", "VASP, SCAN relaxation in a fixed cell for the elastic constants, 4 runs (36 atoms, 72 k-points): from 14 min (7 steps) to 21 min (8 steps) on 32 vCPUs, summing to 71 min.", "Together these used 59 vCPU-hours."]}}